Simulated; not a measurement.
{"material": "amorphous Si₇₉N₂₁ at 2.633 g/cm³", "family": "covalent amorphous films", "design": {"base": "Si", "second": "N", "second_percent": 21, "third": null, "third_percent": 0, "fourth": null, "fourth_percent": 0, "packing": 105}, "nominal_atomic_percent": {"N": 21.0, "Si": 79.0}, "method": "One cell of this glass, which learned potentials quenched from the melt and DFT then relaxed. One cell's values scatter about the glass's. Springs hindered gas molecules from forming while it was hot, and where there is Si they also hinder any O from bonding to C or H. The density is an input. So fast a quench leaves far more dangling bonds than a real film has, and the composition may really crystallise or unmix. VASP then calculated the cells in r²SCAN+rVV10 at one k-point, without spin. A cell counts as relaxed if no force is over 0.15 eV/Å. A learned potential proposes how the ions follow a strain or a field, and directions in which it slides are pinned. That can leave one cell's modulus a fifth too high. The moduli are Voigt's averages, an upper bound. Neighbours are counted within 0.4 Å of the sum of their covalent radii but not across four-membered rings, and their means are over the atoms other than hydrogen. The mean bond length averages each kind of bond's median, and leaves out bonds to hydrogen. The formation energy is from the elements' crystals and molecules, whose runs had their own cutoff and k-meshes, with no correction. The electrons' responses are plain r²SCAN's. The spectrum is of independent electrons on a finer mesh, with the empty bands raised by HSE06's shift. The index is at 633 nm, from ε∞ in a finite field, with that spectrum's dispersion. A defect's absorption can pull a cell's index below √ε∞.", "check_against_measurements": {"summary": "Against measurements on deposited films, at their measured densities, this method's mean error, and its root-mean-square error in a change, were: Young's modulus 15% high and 31% (9 cases, and 4 with no value); index 31% high and 76% (10 cases, and 7 with no value); dielectric constant κ 4% low and 23% (13 cases, and 1 with no value). Over amorphous materials of all sorts, they were 1% high and 2% for 50 bond lengths, and 1% high and 13% for 53 coordination numbers. The index did no better than predicting no change. No formation energy or thermal conductivity was compared.", "properties": {"Young's modulus": {"bar": "missed, with an error in a change of 31%, against a bar of 22% and 143% for predicting no change", "least_change_taken_as_resolved": "37%"}, "dielectric constant κ": {"bar": "missed, with an error in a change of 23%, against a bar of 15% and 40% for predicting no change", "least_change_taken_as_resolved": "27%"}, "mean bond length": {"bar": "missed, with an error in a change of 2.7% among films, against a bar of 2% and 22% for predicting no change", "least_change_taken_as_resolved": "4%"}, "mean coordination number": {"bar": "missed, with an error in a change of 13% (15% among films), against a bar of 10% and 69% for predicting no change", "least_change_taken_as_resolved": "17%"}}, "failed": {"refractive index": "an error in a change of 76%, against a bar of 3.5% and 18% for predicting no change"}}, "atoms_in_the_cell": {"N": 22, "Si": 81}, "density_g_per_cm3": 2.633, "youngs_modulus_gpa": 147.264, "mean_coordination": 3.806, "mean_bond_length_angstrom": 2.146, "formation_energy_ev_per_atom": -0.186, "pressure_gpa": 2.962, "bulk_modulus_gpa": 107.137, "shear_modulus_gpa": 57.937, "failures": [], "structure_from_the_learned_potential": {"cubic_cell_side_angstrom": 11.766, "positions_angstrom": {"N": [[0.728, 11.649, 3.387], [8.863, 10.42, 3.765], [3.408, 11.442, 2.128], [0.911, 1.002, 9.902], [5.576, 9.697, 2.651], [10.772, 10.29, 1.61], [3.067, 8.612, 1.514], [9.982, 9.259, 11.043], [6.994, 0.488, 2.628], [9.456, 7.951, 2.379], [0.912, 10.226, 11.212], [2.16, 2.214, 2.857], [3.222, 0.147, 11.21], [0.23, 7.95, 0.967], [5.69, 11.11, 0.397], [2.84, 10.185, 9.196], [5.495, 11.037, 9.44], [4.919, 1.799, 1.226], [0.857, 0.596, 1.04], [8.064, 10.079, 1.219], [9.938, 0.946, 2.543], [3.491, 1.101, 8.691]], "Si": [[1.368, 6.405, 5.834], [4.105, 5.325, 3.556], [6.246, 8.57, 3.803], [7.814, 3.564, 1.816], [2.101, 3.307, 1.465], [1.637, 7.734, 1.994], [3.847, 11.497, 9.622], [8.978, 9.499, 5.307], [11.306, 4.431, 10.615], [1.64, 4.084, 5.892], [2.52, 7.316, 7.68], [3.43, 8.133, 11.621], [1.821, 1.565, 8.5], [4.301, 0.27, 0.756], [10.295, 4.68, 4.499], [7.368, 5.578, 5.709], [1.953, 0.572, 2.422], [3.833, 10.942, 6.056], [1.459, 0.096, 11.281], [4.506, 7.316, 4.741], [9.209, 0.916, 11.153], [11.594, 3.46, 0.922], [6.701, 0.007, 8.398], [5.427, 2.595, 6.376], [0.517, 7.706, 9.076], [6.32, 10.283, 10.76], [2.661, 9.669, 7.56], [10.526, 11.358, 7.928], [8.169, 5.119, 3.575], [10.021, 7.875, 9.954], [8.363, 8.08, 8.37], [11.349, 0.018, 2.122], [8.227, 1.351, 5.511], [7.454, 1.715, 9.814], [3.128, 5.871, 11.342], [4.303, 3.224, 0.435], [1.913, 9.178, 10.255], [0.294, 9.584, 7.563], [3.13, 9.221, 4.638], [5.908, 7.236, 6.573], [8.967, 7.169, 6.306], [0.287, 11.565, 5.037], [6.128, 2.011, 2.44], [8.382, 3.415, 8.572], [5.542, 3.123, 10.184], [6.561, 6.774, 0.804], [6.957, 4.862, 9.636], [11.414, 9.442, 0.274], [11.56, 5.086, 2.648], [7.838, 5.07, 11.742], [6.243, 6.973, 8.904], [10.916, 5.96, 6.349], [10.467, 1.106, 6.111], [8.638, 10.388, 11.338], [10.658, 6.958, 1.559], [5.641, 8.101, 10.895], [6.043, 0.288, 6.192], [2.297, 3.943, 8.164], [2.093, 5.454, 2.406], [4.245, 2.633, 8.37], [8.54, 0.376, 3.467], [7.872, 7.247, 2.701], [2.079, 0.748, 6.126], [9.33, 9.65, 2.291], [8.423, 10.305, 7.66], [1.115, 8.128, 4.279], [1.398, 5.494, 9.814], [7.563, 3.388, 6.464], [6.592, 9.5, 5.938], [2.675, 2.462, 4.516], [4.847, 3.149, 4.23], [9.865, 6.041, 11.35], [10.935, 1.128, 9.581], [4.784, 5.335, 1.292], [6.606, 10.775, 1.794], [11.188, 3.419, 6.378], [3.818, 9.796, 2.567], [11.316, 9.398, 5.428], [9.657, 2.178, 1.327], [3.863, 5.859, 8.951], [10.655, 3.262, 8.708]]}}, "structure_relaxed_by_dft": {"cubic_cell_side_angstrom": 11.766, "positions_angstrom": {"N": [[0.733, 11.65, 3.401], [8.881, 10.469, 3.8], [3.407, 11.441, 2.122], [0.944, 1.046, 9.936], [5.556, 9.695, 2.664], [10.761, 10.32, 1.639], [3.072, 8.578, 1.515], [9.949, 9.301, 11.083], [6.995, 0.524, 2.655], [9.437, 7.966, 2.387], [0.895, 10.257, 11.241], [2.172, 2.215, 2.83], [3.231, 0.129, 11.207], [0.212, 7.974, 0.988], [5.698, 11.104, 0.425], [2.825, 10.177, 9.214], [5.529, 11.027, 9.466], [4.935, 1.8, 1.175], [0.858, 0.617, 1.057], [8.065, 10.122, 1.263], [9.94, 0.995, 2.555], [3.515, 1.062, 8.686]], "Si": [[1.331, 6.348, 5.825], [4.069, 5.343, 3.511], [6.225, 8.55, 3.799], [7.832, 3.584, 1.821], [2.111, 3.302, 1.425], [1.631, 7.696, 1.983], [3.865, 11.467, 9.623], [9.017, 9.584, 5.35], [11.289, 4.498, 10.549], [1.606, 4.046, 5.873], [2.462, 7.224, 7.691], [3.458, 8.168, 11.607], [1.853, 1.572, 8.519], [4.308, 0.262, 0.748], [10.275, 4.644, 4.57], [7.34, 5.56, 5.748], [1.956, 0.566, 2.429], [3.76, 10.949, 6.086], [1.472, 0.117, 11.302], [4.438, 7.323, 4.737], [9.197, 0.962, 11.149], [11.602, 3.505, 0.892], [6.725, 11.75, 8.381], [5.46, 2.468, 6.281], [0.453, 7.782, 9.148], [6.337, 10.286, 10.8], [2.661, 9.62, 7.593], [10.632, 11.339, 8.014], [8.169, 5.109, 3.618], [9.962, 7.927, 9.991], [8.363, 8.141, 8.345], [11.346, 0.049, 2.141], [8.263, 1.254, 5.624], [7.441, 1.725, 9.764], [3.209, 5.928, 11.166], [4.276, 3.195, 0.359], [1.9, 9.208, 10.309], [0.316, 9.54, 7.539], [3.08, 9.248, 4.631], [5.838, 7.252, 6.596], [8.961, 7.19, 6.304], [0.318, 11.52, 5.055], [6.125, 2.038, 2.403], [8.4, 3.44, 8.573], [5.517, 3.14, 10.096], [6.531, 6.766, 0.822], [6.957, 4.89, 9.627], [11.398, 9.472, 0.306], [11.518, 5.079, 2.683], [7.813, 5.068, 11.748], [6.281, 7.026, 8.921], [10.887, 5.972, 6.421], [10.519, 1.006, 6.143], [8.634, 10.451, 11.391], [10.641, 6.964, 1.565], [5.675, 8.121, 10.917], [6.016, 0.104, 6.189], [2.306, 3.891, 8.102], [2.039, 5.426, 2.401], [4.264, 2.572, 8.256], [8.549, 0.423, 3.506], [7.862, 7.237, 2.716], [2.058, 0.802, 6.128], [9.325, 9.675, 2.327], [8.532, 10.395, 7.676], [1.118, 8.056, 4.278], [1.405, 5.56, 9.738], [7.566, 3.33, 6.475], [6.66, 9.437, 5.895], [2.687, 2.499, 4.483], [4.87, 3.18, 4.187], [9.836, 6.066, 11.352], [10.966, 1.17, 9.613], [4.734, 5.309, 1.216], [6.6, 10.798, 1.838], [11.178, 3.275, 6.295], [3.799, 9.794, 2.559], [11.34, 9.348, 5.411], [9.671, 2.213, 1.317], [3.908, 5.726, 8.843], [10.681, 3.273, 8.653]]}}, "run_times": ["melt and quenches on learned NEPs in LAMMPS, and an anneal on PET-MAD-S 1.6, 6 runs (97 to 104 atoms): 4,584 to 5,149 s each on 4 vCPUs (AMD EPYC).", "r²SCAN+rVV10 relaxation in VASP, 6 runs (97 to 104 atoms): 535 to 2,366 s each on 16 vCPUs (AMD EPYC).", "r²SCAN response to a field in VASP, 2 runs (97 to 104 atoms): 2,293 to 4,468 s each on 16 vCPUs (AMD EPYC).", "r²SCAN+rVV10 force constants in VASP, 2 runs (97 to 104 atoms): 824 to 880 s each on 16 vCPUs (AMD EPYC).", "r²SCAN+rVV10 elastic constants in VASP, 6 runs (97 to 104 atoms): 823 to 1,789 s each on 16 vCPUs (AMD EPYC).", "HSE06 levels in VASP, 4 runs (97 to 104 atoms): 124 to 643 s each on 16 vCPUs (AMD EPYC).", "r²SCAN optical spectrum in VASP, 4 runs (97 to 104 atoms): 530 to 964 s each on 16 vCPUs (AMD EPYC).", "r²SCAN response to a field in VASP, with no result, 2 runs: 94 to 98 s each on 16 vCPUs (AMD EPYC)."]}